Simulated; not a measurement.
{"formula": "Sr6Fe(CN2)2N3", "space_group": "P2_12_12", "property": "surface energy and band edges", "of": {"face": "(1 1 0)", "terminations": ["0.5 Sr (out of 2 Sr), with Sr at 0.39 Å, N at 0.74 Å, Sr at 0.94 Å, N at 1.45 Å, 2 N at 1.64 Å, Sr at 2.02 Å, Fe2C2 at 2.58 Å, Sr at 3.13 Å, 2 N at 3.51 Å, N at 3.70 Å, Sr at 4.21 Å, N at 4.41 Å, Sr at 4.76 Å, 2 Sr at 5.17 Å and N at 5.71 Å beneath it as cut", "1.5 Sr (out of 2 Sr), with N at 0.53 Å beneath it as cut"]}, "method": {"name": "r²SCAN on a slab, with HSE06 for the band edges that are marked so", "program": "dft"}, "notes": ["The cut shares one plane's atoms unevenly between the two sides, and a face that ends in a whole plane can have very different values.", "The cut breaks 19.0 Sr–N (2.56 to 3.15 Å) and 2.2 Sr–C (2.73 to 2.81 Å) bonds per nm², for the two new faces together.", "The slab's two sides differ, so its energy and stress are their means, and any pair of numbers is in the order of the terminations.", "The slab is bare and stoichiometric. A learned potential (PET-OMat) chose its cut and starting positions, from which r²SCAN relaxed it, with its middle held.", "The remaining notes are on the crystal's structure and ground state.", "r²SCAN can choose the wrong magnetic order, or give one to a crystal that really has none."], "caution": "Some of these results are doubtful; see the notes after them.", "structure": {"cell": {"a": 9.91, "b": 14.722, "c": 3.851}, "sites": [["Sr", "4c", 0.0712, 0.3903, 0.4457], ["Sr", "4c", 0.099, 0.8333, 0.9858], ["Sr", "4c", 0.244, 0.5572, 0.9459], ["Fe", "2a", 0, 0, 0.5181], ["C", "4c", 0.2266, 0.2195, 0.6794], ["N", "2b", 0, 0.5, 0.9384], ["N", "4c", 0.1333, 0.2484, 0.8591], ["N", "4c", 0.1681, 0.9448, 0.5221], ["N", "4c", 0.1712, 0.6922, 0.4713]], "relaxed_in": "r²SCAN", "starting_structure": "a measured one from the Crystallography Open Database", "slab": {"atoms": 192, "thickness_A": 24.7, "surface_cell": {"a": 3.85, "b": 35.49, "gamma": 90.0}}}, "values": {"mean_surface_energy_J_per_m2": null, "ionisation_energy_eV": null, "electron_affinity_eV": null}, "ground_state": {"method": "r²SCAN", "program": "dft", "energy_above_hull_meV_per_atom": 0, "magnetic_order": "antiferromagnetic", "kind_of_order_is_decided_in_this_method": false}, "notes_on_the_results": {"notes": ["The slab, or the cell that it's set against, may not have kept the crystal's state of spins and orbitals, since the slab has under a quarter of that cell's gap. So its figures are unreliable, and none is given as a value.", "The remaining notes are on the crystal's structure and ground state.", "Without a U, the gap in r²SCAN of a compound with moments on an open d shell can be several times too narrow."], "on_the_method": {"known_error": "None applies, since it gives no value."}}, "run_times": {"this_property": ["The learned potential PET-OMat, first guess at the structure, which DFT may not use (64 atoms): 21 s on 4 vCPUs (AMD EPYC).", "The learned potential PET-OMat, screening and relaxations of candidate slabs, 5 runs: from 9 s (at most 96 atoms) to 24 min (at most 200 atoms, 8 faces) on 16 vCPUs, summing to 39 min.", "r²SCAN single point, 12 runs (spin-polarised): from 74 s (64 atoms, 5 k-points, cell with vacuum) to 34 min (192 atoms, 6 k-points, cell with vacuum) on 16 vCPUs (AMD EPYC), summing to 1.9 h.", "r²SCAN single point, 6 runs (30 k-points, spin-polarised, cell with vacuum): from 27 min (128 atoms) to 1.9 h (192 atoms) on 32 vCPUs, summing to 7.1 h.", "r²SCAN relaxation in a fixed cell, 5 runs (spin-polarised, cell with vacuum): from 3.0 min (64 atoms, 5 k-points, 8 steps) to 17 min (128 atoms, 5 k-points, 9 steps) on 16 vCPUs (AMD EPYC), summing to 61 min.", "r²SCAN relaxation in a fixed cell, 4 runs (20 k-points, spin-polarised, cell with vacuum): from 19 min (128 atoms, 5 steps) to 91 min (192 atoms, 7 steps) on 32 vCPUs, summing to 3.6 h.", "HSE06 single point with band energies (64 atoms, 6 k-points, bands at 2 k-points, spin-polarised): 2.6 min on 32 vCPUs (AMD EPYC).", "r²SCAN single point with band energies, 2 runs (spin-polarised): 49 s (64 atoms, 10 k-points, bands at 1 k-point) and 22 min (128 atoms, 16 k-points, bands at 16 k-points, cell with vacuum) on 16 vCPUs (AMD EPYC).", "HSE06 single point, 2 runs (128 atoms, 6 k-points, spin-polarised, cell with vacuum): 71 to 90 min each on 32 vCPUs (Intel Xeon).", "HSE06 single point (64 atoms, 5 k-points, spin-polarised, cell with vacuum): 12 min on 16 vCPUs (AMD EPYC).", "Together these used 495 vCPU-hours.", "These runs were for 4 cuts of its faces together."]}}